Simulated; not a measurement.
{"series": "β-Hydride elimination from NiPr2 in Ge(NiPr2)Z3, in the gas", "what_changes": "the ligand Z, which stays", "about": "These values are gathered from the members' own records, and the series may have further members that aren't given here. A pair of members is compared in the methods that have both. The methods disagree on it if two put it in opposite orders, each by more than any stated margin, and it's otherwise too close to tell if one is within that margin. Signs are counted likewise. A percentage is null where the mean size is within the margin. Agreement between methods doesn't show that they're right.", "quantities": [{"quantity": "the reaction's enthalpy at 298 K, in kJ/mol", "methods_and_checks": ["Single points, in Gaussian bases, on PBE0-D3(BJ) structures, with shared vibrational and spin–orbit terms. CCSD(T) is in a triple-zeta basis, with MP2's correction to quadruple zeta. A member may never have been made. The check that follows covers only the members that are marked as within it. On 16 measured enthalpies of reductive elimination (of H2, CH4, SiH4 or a halogen, mostly from groups 13 and 14), ωB97M-V is off by a mean of 11 kJ/mol (3.7%), and passes the marks that were set beforehand."], "members": [{"member": "GeH3(NiPr2) (Z = H)", "ωB97M-V": 56.4, "PBE0-D3(BJ)": 60.3, "r²SCAN-D4": 49.5, "ωB97M(2)": 57.4, "CCSD(T)": 57.2}, {"member": "GeMe3(NiPr2) (Z = Me)", "ωB97M-V": 70.7, "PBE0-D3(BJ)": 71.9, "r²SCAN-D4": 61.5, "ωB97M(2)": 70.4, "CCSD(T)": 71.4}, {"member": "GeCl3(NiPr2) (Z = Cl)", "ωB97M-V": 90.5, "PBE0-D3(BJ)": 94.0, "r²SCAN-D4": 83.8, "ωB97M(2)": 93.1, "CCSD(T)": 92.6}, {"member": "Ge(NiPr2)4 (Z = NiPr2, diisopropylamido)", "ωB97M-V": 17.9, "PBE0-D3(BJ)": 12.9, "r²SCAN-D4": 1.0, "ωB97M(2)": 13.4}], "agreement": {"margin": 4.0, "all methods": {"on_each_member's_sign": {"agree": 3, "disagree": 0, "too_close_to_tell": 1}, "on_each_pair's_order": {"agree": 6, "disagree": 0}}, "PBE0-D3(BJ) against ωB97M-V": {"on_each_member's_sign": {"agree": 4, "disagree": 0}, "on_each_pair's_order": {"agree": 6, "disagree": 0}, "mean_difference": 0.9, "mean_absolute_difference_as_percent_of_the_mean_size": 5.8, "mean_absolute_difference_in_changes_between_members_as_percent_of_their_mean_size": 12.5}, "r²SCAN-D4 against ωB97M-V": {"on_each_member's_sign": {"agree": 3, "disagree": 0, "too_close_to_tell": 1}, "on_each_pair's_order": {"agree": 6, "disagree": 0}, "mean_difference": -9.93, "mean_absolute_difference_as_percent_of_the_mean_size": 16.9, "mean_absolute_difference_in_changes_between_members_as_percent_of_their_mean_size": 14.2}, "ωB97M(2) against ωB97M-V": {"on_each_member's_sign": {"agree": 4, "disagree": 0}, "on_each_pair's_order": {"agree": 6, "disagree": 0}, "mean_difference": -0.3, "mean_absolute_difference_as_percent_of_the_mean_size": 3.6, "mean_absolute_difference_in_changes_between_members_as_percent_of_their_mean_size": 9.7}, "CCSD(T) against ωB97M-V": {"on_each_member's_sign": {"agree": 3, "disagree": 0}, "on_each_pair's_order": {"agree": 3, "disagree": 0}, "mean_difference": 1.2, "mean_absolute_difference_as_percent_of_the_mean_size": 1.7, "mean_absolute_difference_in_changes_between_members_as_percent_of_their_mean_size": 4.1}}}, {"quantity": "the saddle point's enthalpy over the separate reactants at 298 K, in kJ/mol", "methods_and_checks": ["Single points, in Gaussian bases, on PBE0-D3(BJ) structures, with shared vibrational and spin–orbit terms. CCSD(T) is in a triple-zeta basis, with MP2's correction to quadruple zeta. A member may never have been made. The check that follows covers only the members that are marked as within it. A check on 9 measured activation energies (of β-hydride elimination from alkyls of B, Al and Ga, and of the decay of SiH4, Si2H6 and GeH4) missed its marks, as only 5 gave a saddle in PBE0. With ωB97M-V added for such saddles, 9 of the same cases give one, and ωB97M-V is off by a mean of 10 kJ/mol (6.3%), and most on Si2H6, whose saddle lies under its products. Its changes between like molecules are 83% off, and too few are clear for a verdict."], "members": [{"member": "GeH3(NiPr2) (Z = H)", "ωB97M-V": 298.1, "PBE0-D3(BJ)": 287.2, "r²SCAN-D4": 277.9, "ωB97M(2)": 302.0, "CCSD(T)": 302.1}, {"member": "GeMe3(NiPr2) (Z = Me)", "ωB97M-V": 294.5, "PBE0-D3(BJ)": 283.9, "r²SCAN-D4": 271.2, "ωB97M(2)": 296.8, "CCSD(T)": 297.6}, {"member": "GeCl3(NiPr2) (Z = Cl)", "ωB97M-V": 262.0, "PBE0-D3(BJ)": 250.2, "r²SCAN-D4": 237.5, "ωB97M(2)": 266.5, "CCSD(T)": 268.9}, {"member": "Ge(NiPr2)4 (Z = NiPr2, diisopropylamido)", "ωB97M-V": 272.9, "PBE0-D3(BJ)": 256.4, "r²SCAN-D4": 239.6, "ωB97M(2)": 270.8}], "agreement": {"margin": 4.0, "all methods": {"on_each_member's_sign": {"agree": 4, "disagree": 0}, "on_each_pair's_order": {"agree": 4, "disagree": 0, "too_close_to_tell": 2}}, "PBE0-D3(BJ) against ωB97M-V": {"on_each_member's_sign": {"agree": 4, "disagree": 0}, "on_each_pair's_order": {"agree": 5, "disagree": 0, "too_close_to_tell": 1}, "mean_difference": -12.5, "mean_absolute_difference_as_percent_of_the_mean_size": 4.4, "mean_absolute_difference_in_changes_between_members_as_percent_of_their_mean_size": 14.3}, "r²SCAN-D4 against ωB97M-V": {"on_each_member's_sign": {"agree": 4, "disagree": 0}, "on_each_pair's_order": {"agree": 4, "disagree": 0, "too_close_to_tell": 2}, "mean_difference": -25.3, "mean_absolute_difference_as_percent_of_the_mean_size": 9.0, "mean_absolute_difference_in_changes_between_members_as_percent_of_their_mean_size": 31.2}, "ωB97M(2) against ωB97M-V": {"on_each_member's_sign": {"agree": 4, "disagree": 0}, "on_each_pair's_order": {"agree": 5, "disagree": 0, "too_close_to_tell": 1}, "mean_difference": 2.15, "mean_absolute_difference_as_percent_of_the_mean_size": 1.1, "mean_absolute_difference_in_changes_between_members_as_percent_of_their_mean_size": 16.5}, "CCSD(T) against ωB97M-V": {"on_each_member's_sign": {"agree": 3, "disagree": 0}, "on_each_pair's_order": {"agree": 2, "disagree": 0, "too_close_to_tell": 1}, "mean_difference": 4.67, "mean_absolute_difference_as_percent_of_the_mean_size": 1.6, "mean_absolute_difference_in_changes_between_members_as_percent_of_their_mean_size": 10.5}}}]}